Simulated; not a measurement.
{"formula": "CaTi2O2(PO4)2", "space_group": "Fdd2", "property": "electric field gradients and quadrupole couplings", "method": {"name": "r²SCAN", "program": "dft", "known_error": "In our tests on 74 crystals, 83 quadrupole couplings of various elements lay typically 10% from the measured ones, and within 25% four times in five, though small ones can be far off."}, "notes": ["The gradients are for atoms at rest. Vzz is the tensor's principal value of largest size. A coupling is the size of eQVzz/h, for the isotope's tabulated quadrupole moment Q (Stone, IAEA, INDC(NDS)-0833, 2021). A site's number counts its element's sites in the structure's order.", "The remaining notes are on the crystal's structure and ground state.", "In a wide-gap oxide of Ti, V, Nb, Ta, Mo or W, the gap in r²SCAN is typically 0 to 15% below the measured edge of absorption, by our tests."], "structure": {"cell": {"a": 11.732, "b": 16.102, "c": 7.223}, "sites": [["Ca", "8a", 0, 0, 0], ["Ti", "16b", 0.1152, 0.1201, 0.6108], ["P", "16b", 0.0002, 0.2081, 0.9953], ["O", "16b", 0.0001, 0.4171, 0.9955], ["O", "16b", 0.0117, 0.15, 0.828], ["O", "16b", 0.0141, 0.3482, 0.6659], ["O", "16b", 0.1045, 0.2347, 0.4766], ["O", "16b", 0.1071, 0.2631, 0.0139]], "relaxed_in": "r²SCAN", "starting_structure": "a calculated one from the Materials Project"}, "values": {"sites": {"Ca": {"Vzz_1e21_V_per_m2": 3.8, "asymmetry": 0.25, "isotope": "43Ca", "quadrupole_coupling_size_MHz": 3.75, "highest_NQR_line_MHz": 0.798}, "Ti": {"Vzz_1e21_V_per_m2": -14.2, "asymmetry": 0.21, "Vzz_axis": "towards a neighbouring O", "isotope": "49Ti", "quadrupole_coupling_size_MHz": 84.6, "highest_NQR_line_MHz": 18.0}, "P": {"Vzz_1e21_V_per_m2": 1.2, "asymmetry": 0.2}, "O1": {"Vzz_1e21_V_per_m2": -1.81, "asymmetry": 0.45, "isotope": "17O", "quadrupole_coupling_size_MHz": 1.12, "highest_NQR_line_MHz": 0.324}, "O2": {"Vzz_1e21_V_per_m2": 8.84, "asymmetry": 0.3, "isotope": "17O", "quadrupole_coupling_size_MHz": 5.47, "highest_NQR_line_MHz": 1.61}, "O3": {"Vzz_1e21_V_per_m2": 8.63, "asymmetry": 0.28, "isotope": "17O", "quadrupole_coupling_size_MHz": 5.34, "highest_NQR_line_MHz": 1.58}, "O4": {"Vzz_1e21_V_per_m2": 8.77, "asymmetry": 0.7, "isotope": "17O", "quadrupole_coupling_size_MHz": 5.43, "highest_NQR_line_MHz": 1.51}, "O5": {"Vzz_1e21_V_per_m2": 8.85, "asymmetry": 0.71, "isotope": "17O", "quadrupole_coupling_size_MHz": 5.48, "highest_NQR_line_MHz": 1.52}}}, "ground_state": {"method": "r²SCAN", "program": "dft", "energy_above_hull_meV_per_atom": 44, "magnetic_order": "none"}, "run_times": {"this_property": ["r²SCAN single point with electric field gradients (30 atoms, 135 k-points): 13 s on 16 vCPUs (AMD EPYC)."]}}